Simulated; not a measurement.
{"formula": "Ba2Cu2RhO6", "space_group": "C2/m", "property": "orbital make-up of the electronic states", "method": {"name": "r²SCAN+U (U = 3 eV on Cu), with Löwdin's projections of the states", "program": "our DFT code", "known_error": "In our tests on eleven compounds of Cr to Ni, VASP's U, which acts on other orbitals than our DFT code's, gave the d states 1 to 9 points more of the valence edge, in one made the lowest empty state another band's, and moved the d states' centre up by up to 0.4 eV and the anion's p down by up to 0.6 in the five where those were compared, while another choice of orbitals often changes a share by 10 to 60% of itself."}, "notes": ["Our DFT code projects the states on free atoms' orbitals, made orthogonal by Löwdin's method, and our own script averages over energy, so counts and shares are approximate.", "A shell's centre is the mean energy of the middle 80% of its filled states, over all its element's atoms, and its marks are the means around their 10% and 90% points. Its count includes its share of the bonds, so a formally empty shell has one too.", "What a shell has below the lowest energy that is counted, as in the 2s bands of N, O and F, is left out, so its count can be short.", "Energies are from the valence-band top, and states are counted down to −12 eV, or −17 for Ba 5p. A shell may have gaps between its marks, so its centre is a mean and needn't be a level. Weight in a distant band can pull a mark far out, and the centre too.", "The U lowers the filled states of the shell that it acts on and raises the empty ones, so these figures depend on its size.", "The shares of the highest filled and the lowest empty state are means over any states that are degenerate with them. Those within 0.3 eV can differ, since a flatter band nearby can outweigh that state.", "The rest of the states lies in shells that aren't named, such as most elements' outer s, or in no orbital, as between the atoms. Most metals' empty p shells aren't projected on, so their neighbours' counts and shares take in part of that weight.", "The empty d shell of Ba is projected on for the shares, and not for the counts.", "The d shell of Ba is wide enough to take in part of the neighbours' states, so its weight in the filled states can be too high.", "These states are calculated without spin–orbit coupling, which would split Ba 5p.", "The remaining notes are on the crystal's structure and ground state.", "r²SCAN+U can choose the wrong magnetic order, or give one to a crystal that really has none.", "Where Cu is beyond divalent, the gap and the moments can be false: r²SCAN with a U gave both to LaCuO₃, whose films are paramagnetic metals (Wang et al., arXiv:2504.07369, 2025).", "With a U, an order of the d orbitals can distort a crystal far more than it really does."], "caution": "The crystal's structure or ground state is in some doubt; see the notes after the results.", "values": {"filled_shells": {"Ba 5p": {"electrons_per_atom": 5.9, "centre_eV": -11.79, "lower_mark_eV": -12.1, "upper_mark_eV": -10.7}, "Cu 3d": {"electrons_per_atom": 9.3, "centre_eV": -3.96, "lower_mark_eV": -5.8, "upper_mark_eV": -1.7}, "Rh 4d": {"electrons_per_atom": 6.9, "centre_eV": -3.69, "lower_mark_eV": -6.5, "upper_mark_eV": -0.5}, "O 2p": {"electrons_per_atom": 5.1, "centre_eV": -3.31, "lower_mark_eV": -6.1, "upper_mark_eV": -1.1}}, "shares_within_0.3_eV_of_the_valence_band_top_percent": {"O 2p": 44, "Rh 4d": 37, "Cu 3d": 13, "Ba 5d": 2, "the rest": 4}, "shares_within_0.3_eV_of_the_conduction_band_bottom_percent": {"Rh 4d": 39, "O 2p": 38, "Cu 3d": 16, "Ba 5d": 3, "the rest": 4}, "shares_of_the_highest_filled_state_percent": {"Rh 4d": 45, "O 2p": 44, "Cu 3d": 5, "Ba 5d": 2, "the rest": 4}, "shares_of_the_lowest_empty_state_percent": {"Rh 4d": 53, "O 2p": 30, "Cu 3d": 3, "Ba 5d": 3, "the rest": 11}, "other_spins_edge_below_the_valence_band_top_eV": 0.34, "other_spins_edge_above_the_conduction_band_bottom_eV": 1.23, "top_and_bottom_have_opposite_spins": false}, "structure": {"cell": {"a": 10.13, "b": 5.735, "c": 6.166, "beta": 119.29}, "sites": [["Ba", "4i", 0.2171, 0, 0.6786], ["Cu", "4i", 0.4237, 0, 0.2364], ["Rh", "2a", 0, 0, 0], ["O", "4i", 0.2205, 0, 0.1368], ["O", "8j", 0.0359, 0.2342, 0.2666]], "relaxed_in": "r²SCAN+U (U = 3 eV on Cu)", "starting_structure": "a calculated one from the Alexandria database"}, "ground_state": {"method": "r²SCAN+U", "program": "our DFT code", "energy_above_hull_meV_per_atom": 107, "magnetic_order": "ferromagnetic", "kind_of_order_is_decided_in_this_method": false}, "notes_on_the_results": {"notes": ["The highest energy at which Ba 5p holds most of the states is −11.48 eV, and the next band begins 4.25 eV above that.", "The remaining notes are on the crystal's structure and ground state.", "The crystal's relaxation moved far from the starting structure.", "The crystal's relaxation began in space group R-3m with 11 atoms in the primitive cell, and didn't keep that symmetry.", "The magnetic order is undecided, since the lowest states are too close to rank with confidence.", "The gap depends on the order: in r²SCAN+U and on the same k-points, another state, with opposed spins and no net moment, has a gap that is 0.16 eV wider.", "The electrons with a U may settle in several states, and this is the lowest that a search found in this cell.", "The crystal has moments on Rh, which has no U, and in our tests on such compounds so narrow a gap in r²SCAN+U was typically a seventh of HSE06's.", "The ground state leaves out spin–orbit coupling, which is strong on Rh, and can change or remove the moments, and with them the order and any gap."]}, "run_times": {"this_property": ["Our DFT code, r²SCAN+U single point with density of states, 2 runs (11 atoms, 294 k-points, 1,859-point k-mesh for the density of states, spin-polarised): 59 to 73 s each on 16 vCPUs (AMD EPYC).", "Of these, the runs added for the analysis of the shells (methods run: r²SCAN+U) used 16 vCPU-minutes.", "Of these, the runs added for the analysis of the band edges (methods run: r²SCAN+U) used 19 vCPU-minutes.", "A calculation may also rest on runs that weren't added for it."]}}